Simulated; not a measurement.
{"formula": "La2ZnScS5", "space_group": "Cmc2_1", "property": "relaxed structure and formation energy", "method": {"name": "r²SCAN", "program": "dft", "known_error": "On compounds other than oxides and halides in our tests, it missed measured formation enthalpies by 0.06 eV per atom and volumes by 1.6% on average. Its competing phases and elements may have used any of our builds. Put on one zero, their energies agreed within 0.13 meV per atom in nine of ten, but about one magnetic run in fifty ended in another state."}, "notes": ["A learned potential took the relaxation's first steps, and DFT finished it. No distortion of lower symmetry was looked for, except any that an order of spins or orbitals brings, so the crystal may be unstable against one.", "The hull is built from a list of measured and predicted phases of these elements, in the same method. Most of those were relaxed by a learned potential and then loosely by DFT, which in a few left the potential's cell as it was.", "In our tests the cohesive energies of 22 transition metals missed by 0.4 eV per atom on average, and a compound carries its elements' errors in proportion.", "The states at the Fermi level are averaged over about 0.1 eV.", "A label such as La1 counts that element's sites, in the structure's order.", "Our list of phases has no other structure of this formula, so none was compared."], "structure": {"cell": {"a": 3.893, "b": 16.856, "c": 11.851}, "sites": [["La", "4a", 0, 0.1172, 0], ["La", "4a", 0, 0.1327, 0.3754], ["Zn", "4a", 0, 0.4481, 0.2396], ["Sc", "4a", 0, 0.2007, 0.6722], ["S", "4a", 0, 0.0475, 0.6377], ["S", "4a", 0, 0.2912, 0.025], ["S", "4a", 0, 0.3117, 0.323], ["S", "4a", 0, 0.3528, 0.6837], ["S", "4a", 0, 0.4959, 0.9136]], "relaxed_in": "r²SCAN", "before_relaxation": {"source": "a calculated one from the Alexandria database", "space_group": "Cmc2_1", "cell": {"a": 3.893, "b": 16.88, "c": 11.844}, "sites": [["La", "4a", 0, 0.1174, 0], ["La", "4a", 0, 0.1327, 0.3763], ["Zn", "4a", 0, 0.4479, 0.2383], ["Sc", "4a", 0, 0.2014, 0.673], ["S", "4a", 0, 0.0485, 0.6338], ["S", "4a", 0, 0.2906, 0.0249], ["S", "4a", 0, 0.311, 0.3244], ["S", "4a", 0, 0.3536, 0.6842], ["S", "4a", 0, 0.4962, 0.9139]]}}, "values": {"formation_energy_eV_per_atom": -2.087, "energy_above_hull_meV_per_atom": 51, "cohesive_energy_eV_per_atom": 5.21, "band_gap_eV": 0.0, "states_at_fermi_level_per_eV_per_atom": 0.2, "unenhanced_sommerfeld_coefficient_mJ_per_K2_per_mol_of_atoms": 0.48, "density_g_per_cm3": 4.68, "volume_Å3_per_atom": 21.6, "magnetic_order": "none", "dimensions_of_bonding": 3, "is_polar": true, "nearest_neighbours_Å": {"Zn–S": 2.27, "Sc–S": 2.57, "La–S": 2.93}, "neighbours": {"La1": "8 S at 2.95 to 3.22 Å, 2 Zn at 3.81 Å and 2 La at 3.89 Å", "La2": "8 S at 2.93 to 3.42 Å", "Zn": "4 S (1 at 2.27, 2 at 2.29 and 1 at 2.50 Å) [ZnS₄, with angles of 91, 104, 116 and 118°]", "Sc": "6 S at 2.57 to 2.65 Å [ScS₆ octahedron, angles 85 to 96°]", "S1": "2 Zn at 2.29 Å (116° apart), 1 Sc at 2.61 Å and 2 La at 3.22 and 3.42 Å", "S2": "2 Sc at 2.62 Å (96° apart) and 3 La (2 at 2.93 and 1 at 2.95 Å)", "S3": "1 Zn at 2.50 Å, 2 Sc at 2.65 Å and 3 La (1 at 3.08 and 2 at 3.10 Å)", "S4": "1 Sc at 2.57 Å and 4 La (2 at 2.96 and 2 at 3.00 Å)", "S5": "1 Zn at 2.27 Å and 4 La (2 at 2.95 and 2 at 3.00 Å)"}, "shortest_distances_of_other_pairs_Å": {"Zn–Sc": 3.27, "La–Sc": 3.7, "Zn–Zn": 3.89, "Sc–Sc": 3.89}, "lowest_mixture_of_other_formulas": [{"formula": "LaScS3", "space_group": "Pnma", "share_of_atoms": 0.556, "formation_energy_eV_per_atom": -2.393, "structure_is_from": "the Materials Project"}, {"formula": "La2S3", "space_group": "Pnma", "share_of_atoms": 0.268, "formation_energy_eV_per_atom": -2.517, "structure_is_from": "the Materials Project"}, {"formula": "ZnS", "space_group": "F-43m", "share_of_atoms": 0.123, "formation_energy_eV_per_atom": -0.982, "structure_is_from": "the Materials Project"}, {"formula": "LaZn13", "space_group": "Fm-3c", "share_of_atoms": 0.054, "formation_energy_eV_per_atom": -0.249, "structure_is_from": "the Materials Project"}], "energy_above_that_mixture_meV_per_atom": 51}, "notes_on_the_results": {"notes": ["Through its 8 S, La1 shares faces with 3 La, edges with 3 La, 2 Zn and 3 Sc, and corners with 4 La, 2 Zn and 3 Sc. Through its 8 S, La2 shares faces with 3 La and 1 Sc, edges with 3 La and 2 Sc, and corners with 4 La, 5 Zn and 2 Sc. Through its 4 S, Zn shares edges with 2 La and 2 Sc, and corners with 7 La and 2 Zn (Zn–S–Zn 116°). Through its 6 S, Sc shares a face with 1 La, edges with 5 La, 2 Zn and 2 Sc, and corners with 5 La.", "The formation energy is relative to double hcp La, hcp Zn, hcp Sc (ferromagnetic in r²SCAN, unlike the real metal; the moments lower that metal by about 40 meV per Sc atom) and orthorhombic S₈.", "No lower state came from starting with parallel or opposed spins.", "Its electrons could fill whole bands, but these overlap the next by at least 1.17 eV."]}, "run_times": {"relaxation_and_ground_state": ["The learned potential PET-MAD, first guess at the structure, which DFT may not use (18 atoms): 17 s on 4 vCPUs (AMD EPYC).", "r²SCAN single point, 2 runs (18 atoms): 29 s (24 k-points, spin-polarised) and 32 s (120 k-points, light settings) on 4 vCPUs (AMD EPYC).", "r²SCAN single point, 9 runs: from 12 s (18 atoms, 144 k-points, light settings) to 33 s (36 atoms, 72 k-points, spin-polarised, light settings) on 16 vCPUs (AMD EPYC), summing to 3.1 min.", "r²SCAN relaxation (18 atoms, 120 k-points, 7 steps): 29 s on 16 vCPUs (AMD EPYC).", "r²SCAN single point with band energies (18 atoms, 120 k-points, bands at 133 k-points): 38 s on 16 vCPUs (AMD EPYC).", "Together these used 73 vCPU-minutes."]}}